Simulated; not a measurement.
{"formula": "Ni3Rh3S8", "space_group": "R-3m", "property": "plasma frequency and Fermi velocity", "method": {"name": "r²SCAN", "program": "The DFT code and BoltzTraP2 26.3.1", "known_error": "In our tests on 28 metals, its plasma frequencies missed the measured ones by 13% in the median and were mostly too high, most of all in the magnets Fe and FeSn, at 1.7 and 2.6 times the measured."}, "notes": ["BoltzTraP2 interpolated the bands from 396 irreducible k-points. The sums over the Fermi surface are at 300 K, without spin–orbit coupling. The plasma frequency is Drude's, unscreened. All electrons are taken to have one mean free path λ, which isn't calculated. Correlations that make electrons heavier are left out.", "These are the figures of the magnetic order that is given, and can change much with that order.", "The remaining notes are on the crystal's structure and ground state.", "Without a U, r²SCAN can turn an insulating sulfide or selenide with moments into a metal, as r²SCAN did GaV₄S₈ in our tests, though most such metals had no gap in HSE06 either."], "caution": "The crystal's structure or ground state is in some doubt; see the notes after the results.", "structure": {"cell": {"a": 6.834, "c": 16.586}, "sites": [["Ni", "3a", 0, 0, 0], ["Ni", "6c", 0, 0, 0.3758], ["Rh", "9d", 0.5, 0, 0.5], ["S", "6c", 0, 0, 0.2438], ["S", "18h", 0.1579, 0.8421, 0.0837]], "relaxed_in": "r²SCAN", "starting_structure": "a calculated one from the Alexandria database"}, "values": {"plasma_frequency_eV": 1.86, "rms_fermi_velocity_1e5_m_per_s": 2.07, "resistivity_times_mean_free_path_1e-16_ohm_m2": 32.6, "lowest_plasma_frequency_eV": 1.81, "highest_plasma_frequency_eV": 1.88, "resistivity_times_mean_free_path_along_best_axis_1e-16_ohm_m2": 31.4, "resistivity_times_mean_free_path_along_worst_axis_1e-16_ohm_m2": 35.3}, "ground_state": {"method": "r²SCAN", "program": "dft", "energy_above_hull_meV_per_atom": 0, "magnetic_order": "antiferromagnetic"}, "notes_on_the_results": {"notes": ["The plasma frequency is 1.88 eV in the ab plane and 1.81 along c, with a root mean square of 1.86. On their own k-mesh, these sums have 0.49 states per eV and atom at the Fermi level.", "The resistivity times λ is 31.4 × 10⁻¹⁶ Ω m² in the ab plane and 35.3 along c, with a harmonic mean of 32.6.", "The remaining notes are on the crystal's structure and ground state.", "DFT often gives a metal weak moments that the real one lacks, so this one's may not be real."]}, "run_times": {"this_property": ["r²SCAN single point with band energies, 11 runs (28 atoms, 242 k-points, spin-polarised): from 46 s (bands at 28 k-points) to 2.0 min (bands at 160 k-points) on 16 vCPUs (AMD EPYC), summing to 18 min.", "BoltzTraP2, band interpolation and Boltzmann transport, 4 runs (28 atoms): from 4 s (18 bands, 28 irreducible k-points) to 8 s (20 bands, 396 irreducible k-points) on 4 vCPUs (AMD EPYC), summing to 21 s.", "Together these used 4.8 vCPU-hours."]}}